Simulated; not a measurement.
{"material": "GaN with Ca on 33.3% of the cation sites and Nb on 16.7% of the cation sites, stress-free", "series": ["GaN with 16 X on cation sites and 8 Nb on cation sites, in a cell of 48 formula units, stress-free: the element X changes", "GaN with 2n Ca on cation sites and n Nb on cation sites, in a cell of 48 formula units, stress-free: the number n changes", "GaN with 16 Ca on cation sites and 8 X on cation sites, in a cell of 48 formula units, stress-free: the element X changes"], "method": "Plane-wave PAW DFT in our DFT code, with static nuclei, in a neutral periodic cell of 48 formula units, Ga24Ca16Nb8N48. Structures were searched with the learned potential PET-MAD, which also proposed the steps, and relaxed on r²SCAN+rVV10's forces at the k-point (¼, ¼, ¼). Values in r²SCAN, PBEsol and LDA are each relaxed again in that functional, on its own lattice, and HSE06's are single points on the r²SCAN+rVV10 structures. Energies, gaps and charges are taken on four k-points that include Γ, after a search for lower electronic states, which also tries spin in the main method, and in the others if the gap is narrow. A gap is between the last filled and the first empty level there, a defect's included. The smooth cutoff is centred at 570 eV, or 510 eV in HSE06. The cell's size and c/a are free, and it keeps its hexagonal shape. The cations are in one fixed quasi-random arrangement. Coordinations are Hoppe's effective ones, with their weighted bond lengths. The dopants' and vacancies' sites aren't searched again in the reversed state, so it can differ in energy. Uniform reversal is a climbing elastic band on which the columns of atoms along c are held in step. The atoms are otherwise free. A barrier is its top over the starting state. That top wasn't tested for a second unstable direction, so a lower way may lie beside it. The polarisation is half the charge that a reversal moves along c, by Berry phases. Those phases, and the images' and the reversed state's energies, are at (¼, ¼, ¼). The steepest slope is the field along c at which the band's own path would run downhill throughout. Nothing is relaxed in a field, so it only estimates the intrinsic coercive field. Real films switch by nuclei and moving walls, at lower fields. The free path holds no atoms, and its barrier depends on the cell's size. It was searched with PET-MAD, on which its way between the saddles rests. The other methods have only the saddle that is highest in the main one.", "known_errors": ["The checks against measurements give mean differences, for r²SCAN+rVV10 unless another method is named. Our marks were set beforehand. A value's is in brackets, and changes between compositions or stresses have to be within 50% of their size, with 80% going the right way.", "The polarisation, against the remanent one of AlScN, AlBN, AlYN, AlGdN, GaScN and ZnMgO films: 7% off on 15 values (mark 10%); the changes are 37% off; 6 of 6 go the right way. This met our marks.", "The steepest slope of a uniform reversal's energy against its polarisation, in stress-free cells, against alloy films' coercive fields: 4.0 times as large on 9 values (mark 50%). This missed our marks. In clamped AlScN it's 6 times. Films switch by nuclei and moving walls.", "That slope's relative changes, against those of coercive fields: the changes are 39% off; 12 of 14 go the right way. This met our marks.", "Barriers have no measured values. Other dopants weren't checked, nor the effects of vacancies.", "VASP's r²SCAN+rVV10 differs by 1% on 6 barriers (of 228 meV per formula unit on average).", "In undoped crystals, on 24 barriers (of 409 meV per formula unit on average), the differences from the RPA are 3% for r²SCAN+rVV10, 4% for r²SCAN, 8% for PBEsol, 4% for LDA and 2% for HSE06.", "The free path is searched twice, the second time harder, and the lower sound one is kept. ", "Our DFT code warns that the Berry phases' mesh is coarse, but 2×2×4 k-points changed 7 polarisations by 0.2% at most.", "Another quasi-random arrangement of the dopants changed 12 uniform barriers by 4% on average, and 19 meV per formula unit at most."], "starting_state": {"r²SCAN+rVV10": {"a_A": 3.466, "c_A": 5.309, "c_over_a": 1.532, "mean_u": 0.3902, "least_and_most_buckling_of_a_column_A": [0.2, 0.89], "volume_per_cation_site_A3": 27.62, "by_element": {"Ga": {"coordination": 3.6, "bond_A": 1.953, "bader_charge_e": 1.6}, "Nb": {"coordination": 3.9, "bond_A": 1.958, "bader_charge_e": 2.32}, "Ca": {"coordination": 3.9, "bond_A": 2.3, "bader_charge_e": 1.45}, "N": {"coordination": 3.1, "bond_A": 1.993, "bader_charge_e": -1.67}}}, "gap_eV": {"r²SCAN+rVV10": 1.33, "HSE06": 2.05}}, "uniform_reversal": {"by the layered hexagonal structure": {"motion": "Each buckled layer flattens, and buckles the other way.", "barrier_meV_per_formula_unit": {"r²SCAN+rVV10": 115.1, "r²SCAN": 128.2, "PBEsol": 96.3, "LDA": 92.7, "HSE06": 129.9}, "polarisation_uC_per_cm2": {"r²SCAN+rVV10": 107.9, "r²SCAN": 107.8, "PBEsol": 108.1, "LDA": 110.7}, "steepest_slope_as_a_field_there_and_back_MV_per_cm": {"r²SCAN+rVV10": [14.2, 16.9], "r²SCAN": [15.7, 18.3], "PBEsol": [13.0, 14.4], "LDA": [11.4, 13.1]}, "reversed_state's_energy_meV_per_formula_unit": {"r²SCAN+rVV10": -14.1, "r²SCAN": -12.2, "PBEsol": -13.6, "LDA": -6.5}, "r²SCAN+rVV10": {"anions'_mean_travel_against_the_cations_A": 1.181, "effective_charge_of_an_anion_over_that_travel_e": -3.15, "images": {"charge_switched_uC_per_cm2": [0.0, 3.9, 9.9, 19.4, 32.2, 49.5, 74.8, 109.5, 130.6, 152.7, 171.4, 186.8, 198.7, 207.0, 212.2, 214.3, 215.0, 215.8], "energy_meV_per_formula_unit": [0.0, 5.7, 21.6, 39.6, 57.8, 78.4, 102.5, 114.8, 111.0, 100.7, 85.4, 63.0, 35.2, 10.9, -2.8, -9.5, -11.0, -14.1], "largest_force_left_eV_per_A": 0.08}}, "top": {"r²SCAN+rVV10": {"a_A": 3.667, "c_A": 4.535, "c_over_a": 1.237, "mean_u": 0.5032, "least_and_most_buckling_of_a_column_A": [-0.07, 0.12], "volume_per_cation_site_A3": 26.41, "by_element": {"Ga": {"coordination": 4.0, "bond_A": 2.005, "bader_charge_e": 1.61}, "Nb": {"coordination": 4.3, "bond_A": 2.019, "bader_charge_e": 2.36}, "Ca": {"coordination": 4.7, "bond_A": 2.327, "bader_charge_e": 1.44}, "N": {"coordination": 3.7, "bond_A": 2.063, "bader_charge_e": -1.68}}}, "gap_eV": {"r²SCAN+rVV10": 1.39, "HSE06": 2.07}}}}, "lowest_free_path_found": {"search": "PET-MAD relaxed 10 paths, towards 1 reversed state. The one that was kept, by its r²SCAN+rVV10 top, began as the route by the layered hexagonal structure, taken by single columns. It has 19 high summits in PET-MAD, of which r²SCAN+rVV10 refined 1.", "barrier_meV_per_formula_unit": {"r²SCAN+rVV10": 34.8, "r²SCAN": 30.4, "PBEsol": 30.9, "LDA": 43.9, "HSE06": 25.5}, "r²SCAN+rVV10": {"barrier_eV_per_cell": 1.67, "barrier_over_the_lowest_uniform_one": 0.3, "columns_at_the_top": {"under a fifth of the way": 12, "on their way": 3, "over four fifths of the way": 9}}, "top": {"r²SCAN+rVV10": {"a_A": 3.476, "c_A": 5.391, "c_over_a": 1.551, "mean_u": 0.4806, "least_and_most_buckling_of_a_column_A": [-0.83, 0.89], "volume_per_cation_site_A3": 28.2, "by_element": {"Ga": {"coordination": 3.6, "bond_A": 1.946, "bader_charge_e": 1.59}, "Nb": {"coordination": 3.8, "bond_A": 1.956, "bader_charge_e": 2.31}, "Ca": {"coordination": 3.9, "bond_A": 2.307, "bader_charge_e": 1.46}, "N": {"coordination": 3.1, "bond_A": 1.988, "bader_charge_e": -1.67}}}, "gap_eV": {"r²SCAN+rVV10": 1.35, "HSE06": 2.09}}}, "changes": {"from": "GaN, stress-free", "the barrier to uniform reversal by the layered hexagonal structure, in meV per formula unit": {"r²SCAN+rVV10": -375.1, "r²SCAN": -367.2, "PBEsol": -371.8, "LDA": -394.3, "HSE06": -359.8, "methods_agree_on_the_sign": "yes"}, "the barrier on the lowest free path found, in meV per formula unit": {"r²SCAN+rVV10": -91.4, "r²SCAN": -89.6, "PBEsol": -87.6, "LDA": -82.7, "HSE06": -90.9, "methods_agree_on_the_sign": "yes"}, "the polarisation that reverses by the layered hexagonal structure, in μC/cm²": {"r²SCAN+rVV10": -26.3, "r²SCAN": -25.7, "PBEsol": -25.6, "LDA": -25.9, "methods_agree_on_the_sign": "yes"}}, "r²SCAN+rVV10_structure_at_the_top_by_the_layered_hexagonal_structure": {"cell_A": [[11.001, 0.0, 0.0], [0.0, 12.703, 0.0], [0.0, 0.0, 9.071]], "fractional_positions": {"Ga": "0.9928 0.0175 0.9545; 0.1551 0.2415 0.9692; 0.9881 0.0038 0.4770; 0.1683 0.2452 0.4720; 0.9954 0.1741 0.7092; 0.1433 0.4114 0.7208; 0.9993 0.6628 0.2307; 0.9901 0.4666 0.4691; 0.9633 0.6412 0.7188; 0.3381 0.1544 0.2090; 0.5044 0.4489 0.2227; 0.5012 0.2543 0.4635; 0.5116 0.9165 0.2142; 0.5427 0.9481 0.7196; 0.8365 0.2485 0.9602; 0.6838 0.0063 0.4793; 0.8300 0.2448 0.4831; 0.6694 0.1759 0.7284; 0.8323 0.4065 0.7164; 0.6713 0.4836 0.9717; 0.8409 0.9125 0.2215; 0.6753 0.4841 0.4724; 0.8311 0.7478 0.4795; 0.6761 0.6353 0.7218", "Nb": "0.9950 0.1596 0.2380; 0.1564 0.7671 0.4839; 0.1665 0.9452 0.7295; 0.3256 0.1819 0.7273; 0.3296 0.6802 0.2155; 0.3260 0.6651 0.7363; 0.6635 0.1525 0.2259; 0.6774 0.6631 0.2293", "Ca": "0.1644 0.4038 0.2210; 0.9893 0.4936 0.9745; 0.1453 0.7692 0.9671; 0.1636 0.9347 0.2167; 0.3540 0.0006 0.9638; 0.5066 0.2576 0.9812; 0.3536 0.0078 0.4689; 0.4947 0.4312 0.7196; 0.3188 0.4962 0.9777; 0.5196 0.7413 0.9534; 0.3178 0.4994 0.4743; 0.5131 0.7510 0.4899; 0.6922 0.0018 0.9621; 0.8262 0.4075 0.2213; 0.8380 0.7453 0.9657; 0.8427 0.9079 0.7169", "N": "0.9793 0.0142 0.2384; 0.1718 0.2113 0.2271; 0.9968 0.1684 0.4749; 0.1459 0.3938 0.4857; 0.0055 0.0213 0.7078; 0.1564 0.2457 0.7143; 0.9947 0.1700 0.9752; 0.1533 0.3886 0.9594; 0.9963 0.5169 0.2564; 0.1557 0.7441 0.2452; 0.0041 0.6988 0.5209; 0.1447 0.9235 0.4769; 0.9851 0.4884 0.6880; 0.2041 0.7917 0.7159; 0.0047 0.6596 0.9228; 0.1510 0.9511 0.9435; 0.3637 0.9969 0.2180; 0.5012 0.2130 0.2329; 0.3354 0.1926 0.4872; 0.5107 0.4078 0.4410; 0.3137 0.0301 0.7161; 0.5044 0.2387 0.7131; 0.3180 0.1814 0.9549; 0.5108 0.4326 0.0051; 0.3397 0.5330 0.2265; 0.5081 0.7562 0.2289; 0.3132 0.6876 0.4719; 0.5355 0.9276 0.5159; 0.2858 0.5196 0.7245; 0.4979 0.6654 0.7275; 0.3248 0.6806 0.9848; 0.5219 0.9119 0.9171; 0.6648 0.9927 0.2342; 0.8372 0.2260 0.2317; 0.6763 0.1703 0.4561; 0.8279 0.3962 0.4823; 0.6914 0.0303 0.7122; 0.8342 0.2459 0.7197; 0.6895 0.1760 0.0039; 0.8152 0.3979 0.9597; 0.6620 0.5099 0.2460; 0.8445 0.7446 0.2405; 0.6879 0.6504 0.4520; 0.8363 0.9177 0.4502; 0.6852 0.4881 0.7071; 0.8086 0.7281 0.7055; 0.6811 0.6332 0.0056; 0.8712 0.9189 0.9962"}}, "run_times": ["one route's r²SCAN+rVV10 relaxations and elastic bands in our DFT code, with starts and steps from PET-MAD (96 atoms): 1,219 s on 8 vCPUs (AMD EPYC 9755).", "a search for paths with PET-MAD, and its r²SCAN+rVV10 saddles in our DFT code, 2 runs (96 atoms): 3,202 to 5,799 s each on 16 vCPUs (Intel Xeon 6975P-C, Intel Xeon Platinum 8488C).", "r²SCAN+rVV10 single points in our DFT code, with a search for lower electronic states and Bader charges (96 atoms): 1,283 s on 8 vCPUs (AMD EPYC 9755).", "the phases, bands and saddle relaxed again in r²SCAN, in our DFT code, with steps from PET-MAD (96 atoms): 1,296 s on 8 vCPUs (AMD EPYC 9755).", "r²SCAN single points in our DFT code, with a search for lower electronic states (96 atoms): 465 s on 8 vCPUs (AMD EPYC 9755).", "the phases, bands and saddle relaxed again in PBEsol, in our DFT code, with steps from PET-MAD (96 atoms): 1,138 s on 8 vCPUs (AMD EPYC 9755).", "PBEsol single points in our DFT code, with a search for lower electronic states (96 atoms): 127 s on 8 vCPUs (AMD EPYC 9755).", "the phases, bands and saddle relaxed again in LDA, in our DFT code, with steps from PET-MAD (96 atoms): 1,287 s on 8 vCPUs (AMD EPYC 9755).", "LDA single points in our DFT code, with a search for lower electronic states (96 atoms): 134 s on 8 vCPUs (AMD EPYC 9755).", "HSE06 single points in our DFT code, with a search for lower electronic states (96 atoms): 163 s on one H100.", "r²SCAN+rVV10 single points in our DFT code, with a search for lower electronic states and Berry phases (96 atoms): 1,064 s on 8 vCPUs (AMD EPYC 9755).", "r²SCAN single points in our DFT code, with a search for lower electronic states and Berry phases (96 atoms): 1,177 s on 8 vCPUs (AMD EPYC 9755).", "PBEsol single points in our DFT code, with a search for lower electronic states and Berry phases (96 atoms): 301 s on 8 vCPUs (AMD EPYC 9755).", "LDA single points in our DFT code, with a search for lower electronic states and Berry phases (96 atoms): 227 s on 8 vCPUs (AMD EPYC 9755)."]}